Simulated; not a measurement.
{"fragment": "Cu(P(CH3)3)(acac)", "formula": "CuPC8H16O2", "covered_by": "Al*, 20 in the cell, or 10.9 a nm²", "abbreviations": {"acac": "acetylacetonate, C5H7O2"}, "face": "θ-CuAl₂(001)", "about": "Part of a network of reactions for the thermal atomic layer deposition of CuAl2 on itself. The slab was cut from the crystal at rev-vdW-DF2's lattice (a = 6.044, c = 4.870 Å), and is 7.1 Å thick, with its lowest 55% of atoms held and Al outermost. In rev-vdW-DF2 it had the lowest surface energy of 29 endings of 9 low-index faces that aren't polar, each in its smallest cell, at chemical potentials midway between those of the film's equilibria with its two neighbouring solids. In rev-vdW-DF2's tests of this slab with Cl, CO and an adatom, a finer k-mesh than the energies' moved an energy of adsorption by up to 0.07 eV (5.8%), a wider cell (where the site was the same) by 0.02 eV (1.8%), and more held layers by 0.10 eV (8.0%), where the percentages are of those energies' mean size. The film is taken to be this form of the crystal, though it may grow in another, or be amorphous.", "method": "Plane-wave PAW DFT in our DFT code. rev-vdW-DF2 made the structures and vibrations, from starts that learned potentials proposed, and r²SCAN+rVV10, optB88-vdW and RPBE are single points on those structures. optB88-vdW is close kin to rev-vdW-DF2, so their agreement shows little. RPBE has no dispersion, so it binds large fragments too weakly, to the slab and to each other. A star marks what is adsorbed. Energies are electronic, with no zero-point energy unless they say so. PET-MAD ran with D3 dispersion. The slab is Al80Cu30, with its lowest 60 atoms held, in a cell of 1.83 nm² by 27.5 Å, with a dipole correction. Its k-mesh is 2×2 shifted for structures and 3×3 for energies, which are extrapolated from a Gaussian smearing of 0.2 eV. Each energy had a search for lower electronic states. rev-vdW-DF2's also tested for a magnet, and the other methods have spin only where it found one. In a bond or a structure the slab's atoms are marked (s) and the layer's (l), and z is from the slab's highest atom under the layer alone. Atoms count as bonded within 1.22 times the sum of their covalent radii plus 0.1 Å, and hollows of different stacking aren't told apart. Wavenumbers are with the slab held still, so by the reduced mass the stretch of a bond to one of its atoms is too low, by up to about half where that atom is much the lighter. The layer is held still too, so the stretch of a heavy atom's bond to one of its light atoms can be several times too low. The layer serves as the surface. Its atoms stay near their places in the lowest arrangement found in which all touch the slab, and none of the slab's moves by over about 1.8 Å. Each energy is taken against that layer alone. Whatever the equation names is added to the whole layer. Whether such a layer would form, or last at a process's temperature, isn't tested here.", "the_layer_alone_in_rev-vdW-DF2": {"copies_by_their_bonds": {"Al to 4 Al and 1 Cu": 9, "Al to 2 Al": 7, "Al to 3 Al": 3, "Al to 1 Al": 1}, "contacts_of_bonding_length_between_copies": {"Al–Al": 31}}, "known_errors": ["Against 9 binding energies of H, O and small molecules on Ru, Rh and Ir, derived from measurements, the mean absolute error was 0.33 eV (29% of the mean size) in rev-vdW-DF2, 0.49 (43%) in r²SCAN+rVV10, 0.33 (29%) in optB88-vdW and 0.29 (25%) in RPBE. In rev-vdW-DF2, all of them were too strong. RPBE's error is mostly that of NH₃ and two alkanes, which it binds too weakly or not at all. In rev-vdW-DF2, 7 differences between them of over 0.2 eV (0.61 on average) were 25% off, and 100% had the right sign. So rev-vdW-DF2 missed our pass mark (0.2 eV and 25%, with differences under 50% off and 85% right in sign). Trends between faces are barely tested. No measured case had a halogen, a precursor or a large ligand, or was on Mo or a compound.", "In all 26 whole reactions that were checked against tabulated enthalpies (of metal halides, carbonyls and RuO₄), all four methods put the way from the gaseous precursor to the film too far uphill, by a mean 1.6 to 1.9 eV a molecule (47% to 57% of the mean size). Their spread doesn't show this error, and how it's shared among the steps is unknown.", "That check is of clean faces. Among spectators only two values were checked, water's binding among O on Ru and CO's barrier to burning among O on Rh (with 0.44 of a layer, against the measured 0.5), and the mean absolute error was 0.18 eV (20% of the mean size) in rev-vdW-DF2, 0.33 (37%) in r²SCAN+rVV10, 0.18 (21%) in optB88-vdW and 0.27 (30%) in RPBE. These are too few for a pass.", "A lower arrangement may exist. A fragment that is no step's reactant has seldom had such a start.", "Of 161 random states and tops on covered faces, a search twice as long from another seed found one lower by over 0.1 eV for 29 (18%), by 1.12 eV at most, and only a higher one for 25. It found one for 1 of the 2 that had none.", "In 14 random cases with no spin in the narrower cells, VASP's r²SCAN+rVV10 gave the saddles' heights over their two ends within 0.008 eV of this program's on average (1.0% of their mean size), and 0.04 eV at worst."], "search": "The learned potential PET-MAD relaxed 112 starts, and then 96 changes to the lowest. The starts brought the free molecule down onto the layer, and as that could bond its centre to the surface, 72 more were docked. Another learned potential relaxed the lowest again, with more starts. DFT relaxed 4 of the proposed structures.", "reaction": "Cu(P(CH3)3)(acac)(g) → Cu(P(CH3)3)(acac)*", "its_energy_eV": {"covered": {"rev-vdW-DF2": -3.04, "r²SCAN+rVV10": -3.39, "optB88-vdW": -3.22, "RPBE": -1.08, "range": "2.31 eV, 86% of their mean size (0.35 eV without RPBE)", "signs": "agree"}, "clean": {"rev-vdW-DF2": -3.72, "r²SCAN+rVV10": -3.98, "optB88-vdW": -3.98, "RPBE": -1.76}}, "rise_from_the_clean_face_eV": {"rev-vdW-DF2": 0.69, "r²SCAN+rVV10": 0.59, "optB88-vdW": 0.77, "RPBE": 0.68, "range": "0.18 eV, 26% of their mean size (0.18 eV without RPBE)", "signs": "agree"}, "in_rev-vdW-DF2": {"bonded": "Cu to 3 Al; O to 1 Al (×2); C to 1 Al", "bonded_on_the_clean_face": "Cu to 3 Al; O to 1 Al; C to 1 Al; O to 2 Al", "bonds_to_the_slab_Å": {"Cu1–Al(l)": [2.46, 2.5, 2.94], "O7–Al(l)": [1.81], "C10–Al(l)": [2.08], "O15–Al(l)": [1.8]}, "own_bonds_Å": {"C2–C6": 1.5, "Cu1–O7": 2.19, "C6–O7": 1.37, "C6–C8": 1.35, "C8–C10": 1.49, "C10–C11": 1.53, "C10–O15": 1.47, "Cu1–P20": 2.27, "C16–P20": 1.83, "P20–C21": 1.83, "P20–C25": 1.83}, "bader_charge_e": -2.2, "bader_charges_e": {"Cu1": -0.11, "C2": 0.03, "C6": 0.48, "O7": -1.37, "C8": -0.03, "C10": -0.12, "C11": 0.02, "O15": -1.28, "C16": -0.54, "P20": 1.57, "C21": -0.53, "C25": -0.53}, "work_function_eV": {"the_layer_alone": 4.34, "with_it": 3.58}, "structure_Å": "Cu1 0.00 0.00 3.25; C2 -2.17 -3.01 5.29; H3 -1.17 -3.14 5.74; H4 -2.92 -2.99 6.09; H5 -2.35 -3.89 4.65; C6 -2.22 -1.75 4.48; O7 -1.34 -1.72 3.43; C8 -3.02 -0.70 4.74; H9 -3.71 -0.81 5.59; C10 -3.08 0.59 4.00; C11 -4.00 1.56 4.74; H12 -4.07 2.54 4.24; H13 -5.02 1.15 4.82; H14 -3.62 1.73 5.76; O15 -1.76 1.23 3.87; C16 2.43 1.24 5.46; H17 3.21 1.01 4.72; H18 2.85 1.18 6.48; H19 2.06 2.26 5.27; P20 1.05 0.05 5.26; C21 1.82 -1.53 5.78; H22 1.07 -2.33 5.76; H23 2.24 -1.45 6.80; H24 2.62 -1.79 5.08; C25 -0.05 0.47 6.67; H26 -0.86 -0.27 6.72; H27 -0.51 1.45 6.48; H28 0.50 0.48 7.62; Al(l) -1.51 2.43 2.56; Al(l) 0.74 1.51 1.46; Al(l) 1.55 -1.48 1.97; Al(l) -1.40 -2.40 1.76; Al(l) -3.74 0.33 2.05"}, "notes": ["Cu(P(CH3)3)(acac)* is bound differently on the clean face (Cu to 3 Al; O to 1 Al; C to 1 Al; O to 2 Al), so the two faces' values are of unlike states."], "doubts": ["Some of these results are doubtful; see the notes after them."], "notes_on_the_results": {"doubts": ["Cu(P(CH3)3)(acac)* moves an atom of the slab or the layer by 1.19 Å, so it doesn't simply lie on the face as that was cut.", "In rev-vdW-DF2 1 of 4 starts of Cu(P(CH3)3)(acac)* didn't stay as they were. The lowest of those became CuO(P(CH3)3)* + CH3CCHC(CH3)O*, 1.21 eV below the given state, which may be short-lived.", "On PET-MAD 13 of 112 starts of Cu(P(CH3)3)(acac)* broke up, so it may split as it lands. Its state is only the lowest that stayed whole."]}, "run_times": ["a search for a fragment's layers with the learned potential PET-MAD (140 atoms): 4,751 s on 16 vCPUs (AMD EPYC).", "anneals by molecular dynamics, and relaxations with a learned potential, and not DFT (130 atoms): 130 s on one shared H100.", "relaxations with a learned potential, and not DFT, 2 runs (130 to 158 atoms): 2 to 78 s each on one shared H100.", "rev-vdW-DF2 relaxation of a slab in our DFT code, 9 runs (130 to 158 atoms): 127 to 1,234 s each on 16 vCPUs (AMD EPYC, Intel Xeon).", "rev-vdW-DF2 single point on a slab in our DFT code, with a search for lower electronic states, 5 runs (130 to 158 atoms): 57 to 395 s each on 16 vCPUs (AMD EPYC, Intel Xeon).", "a search for a fragment's poses with the learned potential PET-MAD (158 atoms): 4,915 s on 16 vCPUs (Intel Xeon).", "r²SCAN+rVV10 single point on a slab in our DFT code, with a search for lower electronic states, 2 runs (130 to 158 atoms): 231 to 550 s each on 16 vCPUs (AMD EPYC, Intel Xeon).", "optB88-vdW single point on a slab in our DFT code, with a search for lower electronic states, 2 runs (130 to 158 atoms): 98 to 123 s each on 16 vCPUs (AMD EPYC).", "RPBE single point on a slab in our DFT code, with a search for lower electronic states, 2 runs (130 to 158 atoms): 57 to 152 s each on 16 vCPUs (AMD EPYC, Intel Xeon).", "rev-vdW-DF2 force constants of an adsorbate by finite differences in our DFT code, 5 runs (158 atoms): 689 to 2,820 s each on 16 vCPUs (AMD EPYC, Intel Xeon)."]}